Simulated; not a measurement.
{"formula": "V10Si6N", "space_group": "P-31m", "property": "magnetic moments under pressure", "method": {"name": "r²SCAN, from cells of slightly less and more volume with the shape and atoms relaxed, at 0 K", "program": "dft", "known_error": "In our tests of r²SCAN on three strongly magnetic metals, the net moment's fall with pressure was within 12% of the measured one in two of them, but three times too small in YFe₂, and in 29 crystals whose d ln m/d ln V was 1 or more, another meta-GGA found no magnetic order in half, and typically differed by a factor of two in the rest."}, "caution": "The crystal's structure or ground state is in some doubt; see the notes after the results.", "values": {"log_moment_slope_with_log_volume": 6.38, "hydrostatic_bulk_modulus_GPa": 213}, "structure": {"cell": {"a": 7.099, "c": 4.774}, "sites": [["V", "2c", "1/3", "2/3", 0], ["V", "2d", "1/3", "2/3", 0.5], ["V", "6k", 0.236, 0, 0.2428], ["Si", "6k", 0.4029, 0, 0.7416], ["N", "1a", 0, 0, 0]], "relaxed_in": "r²SCAN", "starting_structure": "a guess, made by putting other elements into another crystal's structure, and relaxing or resizing it with learned potentials"}, "ground_state": {"method": "r²SCAN", "program": "dft", "energy_above_hull_meV_per_atom": 0, "magnetic_order": "ferromagnetic", "kind_of_order_is_decided_in_this_method": false}, "notes_on_the_results": {"notes": ["With 2% less and more volume (steps of 0.02 in ln V), and the shape and atoms relaxed, in the same magnetic order, the pressure changes by +4.46 and −4.07 GPa, which is a bulk modulus of 213 GPa. Each 1% of volume changes a by 0.32% and c by 0.37%.", "The integral of the spin density's size, which is 0.13 μB per atom, changes by −11.77% when squeezed and by +13.73% when stretched, so d ln m/d ln V is 6.38. The net moment changes by −0.176 and +0.193 μB per formula unit.", "The remaining notes are on the crystal's structure and ground state.", "The magnetic order is undecided, since the lowest states are too close to rank with confidence. DFT often gives a metal weak moments that the real one lacks, so this one's may not be real."]}, "run_times": {"this_property": ["r²SCAN relaxation in a fixed cell, 5 runs (17 atoms, 539 k-points, spin-polarised): from 55 s (3 steps) to 1.9 min (4 steps) on 16 vCPUs (Intel Xeon), summing to 7.4 min."]}}